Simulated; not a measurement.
{"formula": "BaSrAu2As2", "space_group": "P-3m1", "property": "band gap", "method": {"name": "HSE06, without phonons or spin–orbit coupling, but for the values that name the coupling", "program": "dft", "known_error": "In our tests HSE06 closed several narrow gaps, of up to 0.3 eV, and an optical one of 0.75 eV. A zero can also be false where the real crystal has a lower symmetry."}, "structure": {"cell": {"a": 4.513, "c": 8.721}, "sites": [["Ba", "1a", 0, 0, 0], ["Sr", "1b", 0, 0, 0.5], ["Au", "2d", "1/3", "2/3", 0.2653], ["As", "2d", "1/3", "2/3", 0.7411]], "relaxed_in": "r²SCAN+rVV10", "starting_structure": "a calculated one from the Open Quantum Materials Database"}, "values": {"band_gap_eV": 0.0, "band_gap_with_spin_orbit_eV": 0.0}, "ground_state": {"method": "r²SCAN+rVV10", "program": "dft", "energy_above_hull_meV_per_atom": 0, "band_gap_eV": 0.0, "band_gap_with_spin_orbit_eV": 0.0, "magnetic_order": "none"}, "notes_on_the_results": {"notes": ["The valence and conduction bands overlap, by at least 0.31 eV.", "When HSE06 is made self-consistent with spin–orbit coupling, any gap is still under 0.05 eV."]}, "run_times": {"this_property": ["HSE06 single point with band energies (6 atoms, 108 k-points, bands at 4 k-points): 54 s on 16 vCPUs (AMD EPYC).", "HSE06+SOC single point with band energies (6 atoms, 108 k-points, bands at 2 k-points): 3.4 min on 16 vCPUs (AMD EPYC).", "Together these used 68 vCPU-minutes."]}}